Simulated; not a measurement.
{"formula": "C16H12BrNO", "space_group": "P-1", "property": "relaxed structure and formation energy", "method": {"name": "r²SCAN+rVV10", "program": "dft", "known_error": "On molecular and organic crystals with hydrogen in our tests, none with a Hubbard U, it put 14 formation energies 0.1 eV per atom below their measured enthalpies, and made volumes 5% too small, on average. Its competing phases and elements may have used any of our builds. Put on one zero, their energies agreed within 0.13 meV per atom in nine of ten, but about one magnetic run in fifty ended in another state."}, "notes": ["The hull is built from a list of measured and predicted phases of these elements, in the same method. Most of those were relaxed by a learned potential and then loosely by DFT, which in a few left the potential's cell as it was.", "The formation energy leaves out zero-point energy, which matters with so much hydrogen, and in our tests those of compounds rich in N–H bonds lay 0.06 to 0.19 eV per atom below their measured enthalpies.", "The cohesive energy is relative to free atoms, and not to free molecules.", "An organic compound can lie far above the hull and still keep, since its bonds change only over high barriers.", "The groups are judged by their atoms' distances, and leave out bonds to metals.", "A label such as C1 counts that element's sites, in the structure's order.", "The formation energy is relative to graphite, H₂ molecules, O₂ molecules, N₂ molecules and solid Br₂.", "Our list of phases has no other structure of this formula, so none was compared.", "In a crystal of molecules, the gap in r²SCAN+rVV10 was typically 35 to 45% narrower than by G₀W₀ in our tests."], "structure": {"cell": {"a": 4.43, "b": 9.414, "c": 14.883, "alpha": 88.54, "beta": 84.26, "gamma": 87.63}, "sites": [["C", "2i", 0.0031, 0.2543, 0.0489], ["C", "2i", 0.066, 0.7539, 0.7891], ["C", "2i", 0.0857, 0.7803, 0.4008], ["C", "2i", 0.0923, 0.9582, 0.6744], ["C", "2i", 0.1305, 0.8061, 0.8718], ["C", "2i", 0.1315, 0.3573, 0.2115], ["C", "2i", 0.1334, 0.9627, 0.28], ["C", "2i", 0.1575, 0.1338, 0.5521], ["C", "2i", 0.1739, 0.649, 0.4381], ["C", "2i", 0.198, 0.3661, 0.0488], ["C", "2i", 0.212, 0.8137, 0.7018], ["C", "2i", 0.2273, 0.8286, 0.3168], ["C", "2i", 0.2612, 0.4174, 0.1313], ["C", "2i", 0.3994, 0.5647, 0.3932], ["C", "2i", 0.4568, 0.3875, 0.6898], ["C", "2i", 0.4594, 0.7417, 0.2726], ["H", "2i", 0.0591, 0.6161, 0.5025], ["H", "2i", 0.182, 0.3983, 0.2756], ["H", "2i", 0.184, 0.7417, 0.6468], ["H", "2i", 0.2432, 0.0021, 0.2165], ["H", "2i", 0.2856, 0.8917, 0.8742], ["H", "2i", 0.2961, 0.412, 0.9858], ["H", "2i", 0.2763, 0.4525, 0.7247], ["H", "2i", 0.407, 0.9449, 0.5629], ["H", "2i", 0.4115, 0.505, 0.1335], ["H", "2i", 0.4578, 0.8196, 0.7044], ["H", "2i", 0.4262, 0.2219, 0.7912], ["H", "2i", 0.4645, 0.4621, 0.4218], ["O", "2i", 0.2961, 0.1687, 0.4784], ["N", "2i", 0.2304, 0.0078, 0.594], ["Br", "2i", 0.0894, 0.8148, 0.0637]], "relaxed_in": "r²SCAN+rVV10", "before_relaxation": {"source": "a measured one from the Crystallography Open Database", "space_group": "P-1", "cell": {"a": 4.586, "b": 9.498, "c": 14.83, "alpha": 88.7, "beta": 83.83, "gamma": 86.53}, "sites": [["C", "2i", 0.0061, 0.2539, 0.0477], ["C", "2i", 0.0622, 0.7522, 0.7897], ["C", "2i", 0.0853, 0.7829, 0.3993], ["C", "2i", 0.086, 0.9547, 0.6746], ["C", "2i", 0.1248, 0.8032, 0.8724], ["C", "2i", 0.1308, 0.3556, 0.2104], ["C", "2i", 0.1381, 0.9674, 0.2806], ["C", "2i", 0.1577, 0.1315, 0.5536], ["C", "2i", 0.1701, 0.6512, 0.4361], ["C", "2i", 0.1969, 0.3617, 0.0469], ["C", "2i", 0.206, 0.8104, 0.7015], ["C", "2i", 0.2296, 0.8323, 0.3172], ["C", "2i", 0.258, 0.4124, 0.1297], ["C", "2i", 0.3955, 0.568, 0.3916], ["C", "2i", 0.4579, 0.383, 0.69], ["C", "2i", 0.4617, 0.7464, 0.2731], ["H", "2i", 0.0721, 0.6192, 0.4918], ["H", "2i", 0.1758, 0.3906, 0.2665], ["H", "2i", 0.1831, 0.744, 0.6526], ["H", "2i", 0.2347, 0.0018, 0.2253], ["H", "2i", 0.2562, 0.8765, 0.8739], ["H", "2i", 0.2836, 0.4, 0.9914], ["H", "2i", 0.3012, 0.4397, 0.7202], ["H", "2i", 0.369, 0.955, 0.5694], ["H", "2i", 0.3878, 0.4864, 0.1309], ["H", "2i", 0.4189, 0.8147, 0.7063], ["H", "2i", 0.437, 0.2222, 0.7822], ["H", "2i", 0.4509, 0.4783, 0.416], ["O", "2i", 0.2967, 0.168, 0.4809], ["N", "2i", 0.227, 0.0055, 0.5946], ["Br", "2i", 0.0827, 0.8142, 0.0651]]}}, "values": {"formation_energy_eV_per_atom": -0.081, "energy_above_hull_meV_per_atom": 201, "cohesive_energy_eV_per_atom": 5.26, "band_gap_eV": 2.92, "gap_is_direct": true, "least_direct_gap_eV": 2.92, "density_g_per_cm3": 1.69, "volume_Å3_per_atom": 9.95, "magnetic_order": "none", "covalent_groups_of_non_metals_per_formula_unit": {"C16H12BrNO": 1}, "dimensions_of_bonding": 0, "is_polar": false, "nearest_neighbours_Å": {"H–N": 1.04, "C–H": 1.08, "C–O": 1.25, "C–C": 1.36, "C–Br": 1.9}, "neighbours": {"C1": "2 C at 1.39 Å (122° apart) and 1 Br at 1.90 Å", "C2, C3 and C12": "3 C at 1.39 to 1.50 Å", "C4": "2 C at 1.36 and 1.50 Å and 1 N at 1.37 Å", "C5, C6, C7, C9, C10, C13, C14, C15 and C16": "1 H at 1.08 to 1.09 Å and 2 C at 1.36 to 1.43 Å (C–C–C 118 to 121°)", "C8": "1 O at 1.25 Å, 1 N at 1.37 Å and 1 C at 1.45 Å", "C11": "2 H at 1.10 Å (106° apart) and 2 C at 1.50 Å (C–C–C 116°)", "H1, H2, H3, H4, H5, H6, H7, H9, H10, H11 and H12": "1 C at 1.08 to 1.10 Å", "H8": "1 N at 1.04 Å, facing 1 O at 1.73 Å (N–H···O 174°)", "O": "1 C at 1.25 Å", "N": "1 H at 1.04 Å and 2 C at 1.37 Å (C–N–C 125°)", "Br": "1 C at 1.90 Å"}, "lowest_mixture_of_other_formulas": [{"formula": "C", "share_of_atoms": 0.468}, {"formula": "CH4", "space_group": "I-43m", "share_of_atoms": 0.242, "formation_energy_eV_per_atom": -0.258, "structure_is_from": "the Materials Project"}, {"formula": "NH4Br", "space_group": "P-43m", "share_of_atoms": 0.194, "formation_energy_eV_per_atom": -0.6, "structure_is_from": "the Materials Project"}, {"formula": "H2O", "space_group": "R-3", "share_of_atoms": 0.097, "formation_energy_eV_per_atom": -1.067, "structure_is_from": "the Materials Project"}], "energy_above_that_mixture_meV_per_atom": 201}, "measured": ["Measured at 100 K: a = 4.586 Å, b = 9.498 Å, c = 14.830 Å, α = 88.70°, β = 83.83° and γ = 86.53° (Ali et al., Acta Crystallographica E, 2010; COD 2224752). The relaxed volume is 3.8% smaller. In the measured cell, the relaxed fractional coordinates put every atom but H within 0.06 Å of its measured place, and every H within 0.22 Å. A measured place of H is often rough, above all where it was found with X-rays, which hardly see H and put it too near the atom that it is bonded to."], "notes_on_the_results": {"notes": ["DFT reaches this structure both by itself and after a learned potential has taken the relaxation's first steps. No distortion of lower symmetry was looked for, except any that an order of spins or orbitals brings, so the crystal may be unstable against one.", "The strongest bonds, judged by their lengths, form separate C₁₆H₁₂ONBr groups, and the shortest contact between those is H–O at 1.73 Å. Between atoms other than H it is O–N at 2.77 Å.", "No moments survive from a start with parallel spins.", "The band gap is direct, at Γ."]}, "run_times": {"relaxation_and_ground_state": ["The learned potential PET-MAD, first guess at the structure, which DFT may not use (62 atoms): 86 s on 4 vCPUs (AMD EPYC).", "r²SCAN+rVV10 single point, 2 runs (62 atoms, 16 k-points, spin-polarised): 15 to 18 s each on 16 vCPUs (Intel Xeon).", "r²SCAN+rVV10 relaxation, 4 runs (62 atoms): from 11 s (20 k-points, 2 steps) to 73 s (16 k-points, 17 steps) on 16 vCPUs (Intel Xeon), summing to 2.4 min.", "r²SCAN+rVV10 single point with band energies, 2 runs (62 atoms, 20 k-points): 13 s (bands at 7 k-points) and 36 s (bands at 73 k-points) on 16 vCPUs (Intel Xeon).", "Together these used 66 vCPU-minutes."]}}